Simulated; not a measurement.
{"formula": "KAmHP3O10", "space_group": "P-1", "property": "magnetic ground state among collinear orders", "method": {"name": "r²SCAN", "program": "dft", "known_error": "On compounds of Ce, Yb and the actinides in our tests, it told rightly whether a magnet has a net moment or is an antiferromagnet in 29 of 41, and gave moments to 30 of 43 that have no magnetic order."}, "notes": ["The moments are spins alone, and a site's is that within a sphere whose radius is about 0.4 of its atom's shortest bond.", "The values with spin–orbit coupling rest on a further run, with no atom moved and the spins started along c. All the others leave it out.", "Nearly all the compounds of Am from which the hull is built are copies of like elements' compounds, so a missing competing phase is likelier than usual.", "A partly filled 5f shell has several states in r²SCAN, and a calculation can end in one that is up to 0.1 eV per atom above the lowest, with another gap and another ranking of the magnetic orders. In our tests against measurement, r²SCAN bound trivalent americium too weakly, by about 0.8 eV for each Am atom, and tetravalent by 0.4. So it can make americium divalent where it really isn't.", "The moments on americium are the spins alone, without the orbital moment. In trivalent americium, the usual kind, the orbital moment cancels the spin, so americium may really have no moment.", "r²SCAN puts the filled 5f levels of americium too high and the empty ones too low, so the real gap may be much wider than r²SCAN's, as it was by 1.5 to 2 eV in our tests of three dioxides.", "The ground state's two gaps alone don't show whether spin–orbit coupling has inverted the bands.", "With spin–orbit coupling a gap in r²SCAN is usually too narrow, unless the bands are inverted, so it needn't be nearer the real one than the gap without."], "caution": "Some of these results are doubtful; see the notes after them.", "structure": {"cell": {"a": 7.009, "b": 7.829, "c": 8.57, "alpha": 73.45, "beta": 73.49, "gamma": 82.84}, "sites": [["K", "2i", 0.2086, 0.2222, 0.0381], ["Am", "2i", 0.2209, 0.1321, 0.5146], ["H", "2i", 0.3145, 0.6961, 0.0797], ["P", "2i", 0.1487, 0.54, 0.6399], ["P", "2i", 0.3293, 0.7292, 0.8158], ["P", "2i", 0.3324, 0.8069, 0.3404], ["O", "2i", 0.0399, 0.3478, 0.3328], ["O", "2i", 0.1396, 0.9255, 0.3676], ["O", "2i", 0.1368, 0.3423, 0.6779], ["O", "2i", 0.1947, 0.888, 0.7631], ["O", "2i", 0.2579, 0.6412, 0.0094], ["O", "2i", 0.2766, 0.6038, 0.4492], ["O", "2i", 0.2857, 0.5667, 0.7504], ["O", "2i", 0.4189, 0.7972, 0.1624], ["O", "2i", 0.4509, 0.2451, 0.2413], ["O", "2i", 0.4671, 0.8654, 0.425]], "relaxed_in": "r²SCAN", "starting_structure": "a guess, made by putting other elements into another crystal's structure, with its cell estimated from like compounds, by learned potentials and a fit to DFT's volumes"}, "values": {"magnetic_order": "ferromagnetic", "kind_of_order_is_decided_in_this_method": false, "net_moment_μB_per_formula_unit": 6.0, "magnetisation_T": 0.32, "site_moments_μB": {"Am": 5.48}, "with_spin_orbit": {"sizes_of_spin_moments_μB": {"Am": 5.31}, "net_spin_moment_μB_per_formula_unit": 5.84}, "without_it_on_the_same_k_points": {"sizes_of_spin_moments_μB": {"Am": 5.48}, "net_spin_moment_μB_per_formula_unit": 6.0}, "list_of_orders": [{"order": "spins opposed in all of the Am–Am pairs at 4.03 Å, all at 4.17 Å and all at 6.17 Å", "energy_meV_per_magnetic_atom": -43}, {"order": "spins opposed in all of the Am–Am pairs at 4.03 Å, all at 4.17 Å and none at 6.17 Å", "energy_meV_per_magnetic_atom": -42}, {"order": "spins opposed in all of the Am–Am pairs at 4.03 Å, none at 4.17 Å and none at 6.17 Å", "energy_meV_per_magnetic_atom": -42}, {"order": "spins opposed in none of the Am–Am pairs at 4.03 Å, none at 4.17 Å and all at 6.17 Å", "energy_meV_per_magnetic_atom": -42}, {"order": "parallel spins", "energy_meV_per_magnetic_atom": 0}]}, "ground_state": {"method": "r²SCAN", "program": "dft", "energy_above_hull_meV_per_atom": 0}, "notes_on_the_results": {"notes": ["By their coarse meshes of k-points, the list's energies can be several meV off.", "The magnetic order is undecided, since the lowest states are too close to rank with confidence. One of them has opposed spins and no net moment, and the values are for another.", "This is the lowest state found from 16 collinear starts. The list's distances and energies, per Am, are from rougher runs with fewer k-points, on the structure relaxed from parallel spins. With the full k-points, and relaxed only where that promised a gain, the best other state (spins opposed in all of the pairs at 4.03 Å, all at 4.17 Å and none at 6.17 Å) lies 0.4 meV per Am higher. The list leaves out further states, from −42 up.", "The rougher runs and the final ones disagree by far more than their k-points explain, so they probably reached different fillings of the orbitals. So the differences from parallel spins in the list aren't couplings of the spins, and the order is in doubt."]}}